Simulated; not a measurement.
{"formula": "Mg2(SeO3)F2", "space_group": "Pnma", "property": "point defect", "of": {"defect": "interstitial Mg"}, "method": {"name": "DD-RSH-CAM supercell at one k-point, with the atoms held where r²SCAN left them after a search in PBEsol, and corrected for its size", "program": "VASP 6.6.1, with our DFT code for the band gap and the permittivities, and pydefect 0.10.1 for the correction"}, "notes": ["Charges from +2 to −4 were calculated, in a supercell of 128 atoms whose images lie 12.4 Å apart. There, at one mean-value k-point, away from Γ, VASP relaxed 15 defect structures with PBEsol, and then, with r²SCAN, the best at each charge that the defect held. A relaxation stops, often at its first step in the second functional, once it is predicted to gain under 4 meV more in the first or 8 meV in the second, and that gain is counted. One that runs out of steps may have up to 50 meV left. The size correction (after Kumagai and Oba) uses a static permittivity of 5.6 to 7.3 by axis.", "Only its likeliest places were calculated, so a lower one may have been missed. Only the nearest neighbours are listed, so longer bonds may be left out.", "In our tests on nine oxides of Zn, Cd or main-group metals, DD-RSH-CAM's gap was always wider than the measured one, by 0.7 eV on average. So this gap may be too wide, and levels may lie nearer one edge or both than is given.", "The remaining notes are on the crystal's structure and ground state.", "The gap in r²SCAN is typically 20 to 30% too narrow, by our tests."], "caution": "Some of these results are doubtful; see the notes after them.", "values": {"host_band_gap_eV": 9.13, "stable_charges": [2, 0], "further_charges_may_be_stable": true, "transition_levels": [{"charges": "+2/0", "above_valence_band_eV": 5.03, "below_conduction_band_eV": 4.1}]}, "structure": {"cell": {"a": 7.156, "b": 10.107, "c": 5.193}, "sites": [["Mg", "8d", 0.0938, 0.0629, 0.2469], ["Se", "4c", 0.3193, 0.25, 0.8477], ["O", "4c", 0.163, 0.25, 0.1027], ["O", "8d", 0.0407, 0.621, 0.4273], ["F", "8d", 0.159, 0.5417, 0.9251]], "relaxed_in": "r²SCAN", "starting_structure": "a guess, made by putting other elements into another crystal's structure, and relaxing or resizing it with learned potentials"}, "ground_state": {"method": "r²SCAN", "program": "our DFT code", "energy_above_hull_meV_per_atom": 0, "magnetic_order": "none"}, "notes_on_the_results": {"notes": ["VASP then ran DD-RSH-CAM on seven of the defect's structures and on the perfect cell, with the atoms held. Those are the states that were stable in r²SCAN or might become so, and the hybrid hasn't tested any other charge. The valence-band top is the perfect cell's highest level, moved by r²SCAN's step from its k-point to the true top, and the gap of 9.1 eV is DD-RSH-CAM's by our DFT code. DD-RSH-CAM's share of exact exchange falls from 100% at short range to 37% at long range, which is the inverse of the crystal's electronic permittivity, and is half way between at 0.3 Å.", "The study in r²SCAN has these doubts. A charge more negative than 0 would be unusual for this defect, and isn't counted. Whether a charge more negative than 0 is stable isn't known, since that turns on an energy that this method can't give. The hybrid ran only on its structures, so a level beside a charge of −2 isn't settled here either.", "As the Fermi level rises through the gap, the defect's charge seems to go from +2 to 0, then −2, then −4. (+2/0) lies 5.03 eV above the valence-band top and 4.10 eV below the conduction-band bottom. It takes more than one electron at once (negative U), and there the charge +1 lies 0.18 eV higher. (0/−2) isn't settled, and came out 6.39 eV above the valence-band top and 2.74 eV below the conduction-band bottom. It takes more than one electron at once (negative U), and there the charge −1 lies 0.30 eV higher. (−2/−4) isn't settled, and came out 7.12 eV above the valence-band top and 2.01 eV below the conduction-band bottom. It takes more than one electron at once (negative U), and there the charge −3 lies 0.27 eV higher.", "Counting from the valence-band top, the study from r²SCAN's energies, in HSE06's gap of 6.8 eV, has (+2/+1) at 3.49 eV; (+1/0) at 3.55 eV; (0/−2) at 4.87 eV; (−2/−3) at 5.40 eV; (−3/−4) at 5.58 eV. That puts (+2/+1) 3.31 eV, (+1/0) 3.26 eV, (0/−2) 1.94 eV, (−2/−3) 1.41 eV and (−3/−4) 1.23 eV below HSE06's conduction-band bottom. Not all of that study's levels are settled.", "At a charge of +2, it has 2 F at 1.95 Å and 2 O at 1.98 to 2.01 Å. At a charge of 0, it has 4 O at 1.85 to 2.14 Å and 2 F at 2.13 Å, and one Se atom has moved 0.8 Å away from it. At a charge of −2, it has 3 O at 1.84 to 2.00 Å, and 2 Se atoms have moved 0.9 Å away from it. At a charge of −4, it has 3 O at 1.86 to 1.90 Å, and one Se atom has moved 1.4 Å away from it.", "At a charge of −4, DD-RSH-CAM leaves a force of 1.7 eV/Å, net of any in the perfect cell, on an atom, so that state might gain up to some tenths of an eV by relaxing.", "At a charge of −2 or −4 the defect has more electrons than its kind usually holds. The extra electrons may be trapped on the host's atoms beside it, and no run shows whether they would be lower if trapped far away."], "on_the_method": {"known_error": "This sort of defect wasn't checked systematically, but donors' levels deeper than 0.1 eV were 0.4 eV from measured ones on average, and anion vacancies' 0.2 eV."}}, "run_times": {"this_property": ["Our DFT code, r²SCAN DFPT permittivity and Born charges with their ground state (32 atoms, 36 k-points, further k-points of its own for the field's response): 17 s on 16 vCPUs (Intel Xeon).", "Our DFT code, RPA@r²SCAN dielectric matrix at one q-point with its ground state (32 atoms, 2 k-points, 1,567 empty bands, 150 eV screening cutoff): 59 s on 16 vCPUs (Intel Xeon).", "Our DFT code, DD-RSH-CAM single point (32 atoms, 18 k-points): 1.8 min on 16 vCPUs (Intel Xeon).", "Our DFT code, DD-RSH-CAM's screened stand-in single point with band energies (32 atoms, 18 k-points, bands at 4 k-points): 4.0 min on 16 vCPUs (Intel Xeon).", "Our DFT code, r²SCAN single point (32 atoms, 36 k-points): 8 s on 4 vCPUs (AMD EPYC).", "Our DFT code, HSE06 single point with band energies (32 atoms, 18 k-points, bands at 4 k-points): 2.4 min on 16 vCPUs (Intel Xeon).", "Our DFT code, r²SCAN single point with band energies (32 atoms, 64 k-points, bands at 4 k-points): 14 s on 16 vCPUs (Intel Xeon).", "Our DFT code, r²SCAN DFPT Γ-point phonons, permittivity and Born charges with their ground state (32 atoms, 36 k-points, further k-points of its own for the field's response): 78 s on 16 vCPUs (AMD EPYC).", "pydefect, finite-size charge corrections, 25 runs: 2 to 5 s each on 4 vCPUs (AMD EPYC), summing to 74 s.", "Its runs, timed or not, include those on the perfect crystal, and the semilocal search for the defect's structures."]}}